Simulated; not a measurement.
{"formula": "Sc2Pt2Ga3Ge", "space_group": "Cm", "property": "relaxed structure and formation energy", "method": {"name": "r²SCAN", "program": "dft", "known_error": "On alloys and other crystals with few anions or none in our tests, it missed measured formation enthalpies by 0.05 eV per atom and volumes by 1.5% on average. Its competing phases and elements may have used any of our builds. Put on one zero, their energies agreed within 0.13 meV per atom in nine of ten, but about one magnetic run in fifty ended in another state."}, "notes": ["A learned potential took the relaxation's first steps, and DFT finished it. No distortion of lower symmetry was looked for, except any that an order of spins or orbitals brings, so the crystal may be unstable against one.", "The values with spin–orbit coupling rest on a further run, with no atom moved. All the others leave it out.", "The hull is built from a list of measured and predicted phases of these elements, in the same method. Most of those were relaxed by a learned potential and then loosely by DFT, which in a few left the potential's cell as it was.", "In our tests the cohesive energies of 22 transition metals missed by 0.4 eV per atom on average, and a compound carries its elements' errors in proportion.", "The states at the Fermi level are averaged over about 0.1 eV.", "A label such as Sc1 counts that element's sites, in the structure's order.", "The formation energy is relative to hcp Sc (ferromagnetic in r²SCAN, unlike the real metal; the moments lower that metal by about 40 meV per Sc atom), fcc Pt, α-Ga and diamond Ge.", "Our list of phases has no other structure of this formula, so none was compared."], "values": {"formation_energy_eV_per_atom": -0.917, "energy_above_hull_meV_per_atom": 14, "cohesive_energy_eV_per_atom": 4.89, "band_gap_eV": 0.0, "states_at_fermi_level_per_eV_per_atom": 0.24, "unenhanced_sommerfeld_coefficient_mJ_per_K2_per_mol_of_atoms": 0.56, "density_g_per_cm3": 9.4, "volume_Å3_per_atom": 16.83, "magnetic_order": "none", "formation_energy_with_spin_orbit_eV_per_atom": -0.909, "band_gap_with_spin_orbit_eV": 0.0, "states_at_fermi_level_with_spin_orbit_per_eV_per_atom": 0.24, "dimensions_of_bonding": 3, "is_polar": true, "nearest_neighbours_Å": {"Ga–Ge": 2.54, "Pt–Ge": 2.54, "Pt–Ga": 2.55, "Sc–Pt": 2.79}, "neighbours": {"Sc1": "3 Pt (1 at 2.79 and 2 at 2.98 Å), 2 Ge at 2.89 Å, 8 Ga at 2.89 to 3.24 Å and 2 Sc at 3.63 and 3.66 Å [2 more Pt at 3.42 to 3.49 Å]", "Sc2": "3 Pt (1 at 2.81 and 2 at 2.97 Å), 7 Ga at 2.90 to 3.23 Å, 3 Ge (1 at 3.12 and 2 at 3.25 Å) and 2 Sc at 3.63 and 3.66 Å [2 more Pt at 3.43 to 3.48 Å]", "Pt1": "1 Ge at 2.54 Å, 5 Ga (1 at 2.56, 2 at 2.58 and 2 at 2.61 Å) and 3 Sc (1 at 2.79 and 2 at 2.98 Å)", "Pt2": "4 Ga (2 at 2.55 and 2 at 2.62 Å), 2 Ge at 2.59 Å and 3 Sc (1 at 2.81 and 2 at 2.97 Å)", "Ga1": "3 Pt (1 at 2.56 and 2 at 2.62 Å), 1 Ga at 2.59 Å, 1 Ge at 2.66 Å and 5 Sc (2 at 2.89, 1 at 3.12 and 2 at 3.23 Å)", "Ga2": "1 Ge at 2.54 Å, 3 Pt (1 at 2.55 and 2 at 2.58 Å), 1 Ga at 2.62 Å and 5 Sc (2 at 2.91, 1 at 3.12 and 2 at 3.23 Å)", "Ga3": "3 Pt (1 at 2.55 and 2 at 2.61 Å), 2 Ga at 2.59 and 2.62 Å and 5 Sc (2 at 2.90, 1 at 3.11 and 2 at 3.24 Å)", "Ge": "2 Ga at 2.54 and 2.66 Å, 3 Pt (1 at 2.54 and 2 at 2.59 Å) and 5 Sc (2 at 2.89, 1 at 3.12 and 2 at 3.25 Å)"}, "shortest_distances_of_other_pairs_Å": {"Pt–Pt": 3.95}, "lowest_mixture_of_other_formulas": [{"formula": "ScPtGa2", "space_group": "Cmcm", "share_of_atoms": 0.75, "formation_energy_eV_per_atom": -0.954, "structure_is_by_analogy": true}, {"formula": "ScPtGe", "space_group": "Pnma", "share_of_atoms": 0.188, "formation_energy_eV_per_atom": -1.149, "structure_is_from": "the Materials Project"}, {"formula": "Ge", "share_of_atoms": 0.062}], "energy_above_that_mixture_meV_per_atom": 14}, "structure": {"cell": {"a": 9.777, "b": 4.231, "c": 6.509, "beta": 90.41}, "sites": [["Sc", "2a", 0, 0, 0], ["Sc", "2a", 0.1676, 0, 0.4987], ["Pt", "2a", 0.2858, 0, 0.9958], ["Pt", "2a", 0.8803, 0, 0.5043], ["Ga", "2a", 0.456, 0, 0.2956], ["Ga", "2a", 0.7095, 0, 0.799], ["Ga", "2a", 0.7127, 0, 0.202], ["Ge", "2a", 0.457, 0, 0.7036]], "relaxed_in": "r²SCAN", "before_relaxation": {"source": "a calculated one from the Open Quantum Materials Database", "space_group": "Cm", "cell": {"a": 9.857, "b": 4.256, "c": 6.552, "beta": 90.4}, "sites": [["Sc", "2a", 0, 0, 0], ["Sc", "2a", 0.1665, 0, 0.5003], ["Pt", "2a", 0.2845, 0, 0.997], ["Pt", "2a", 0.8803, 0, 0.505], ["Ga", "2a", 0.4554, 0, 0.2951], ["Ga", "2a", 0.7093, 0, 0.7991], ["Ga", "2a", 0.712, 0, 0.2043], ["Ge", "2a", 0.4564, 0, 0.7052]]}}, "notes_on_the_results": {"notes": ["No lower state came from starting with parallel spins."]}, "run_times": {"relaxation_and_ground_state": ["The learned potential PET-MAD, first guess at the structure, which DFT may not use (8 atoms): 16 s on 4 vCPUs (AMD EPYC).", "r²SCAN single point, 4 runs (8 atoms): from 18 s (240 k-points, light settings) to 36 s (240 k-points, spin-polarised, light settings) on 4 vCPUs (AMD EPYC), summing to 1.7 min.", "r²SCAN single point (8 atoms, 648 k-points): 17 s on 16 vCPUs (AMD EPYC).", "r²SCAN relaxation (8 atoms, 288 k-points, 5 steps): 15 s on 16 vCPUs (AMD EPYC).", "r²SCAN single point with band energies (8 atoms, 320 k-points, bands at 424 k-points): 20 s on 16 vCPUs (AMD EPYC).", "r²SCAN single point with density of states (8 atoms, 162 k-points, 1,296-point k-mesh for the density of states): 15 s on 16 vCPUs (AMD EPYC).", "r²SCAN+SOC single point with density of states (8 atoms, 162 k-points, 1,296-point k-mesh for the density of states): 54 s on 16 vCPUs (AMD EPYC).", "Together these used 40 vCPU-minutes."]}}